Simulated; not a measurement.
{"title": "The binding of Ag–Cl pairs in Cu", "host": {"structure": "face-centred cubic", "space_group": "Fm-3m (225)", "sites_in_the_supercell": 108, "its_shortest_side_Å": 10.7}, "method": "Plane-wave PAW DFT in VASP 6.6.1, at 0 K and with no zero-point energy, in one periodic supercell of the ideal crystal. The learned potential PET-MAD proposed starts, and r²SCAN relaxed them. PBEsol and RPBE are single points on those structures, scaled to each one's own volume, and might themselves prefer others. All three share r²SCAN's corrections for a denser k-mesh and for elastic images. Relaxations were at a fixed lattice, at 420 eV on a 2×2×2 shifted mesh. The pairs' began shaken, and any symmetry that they nearly ended with was then made exact. The guests' values are from final single points at 500 eV, on a 4×4×4 shifted mesh, with Gaussian smearing of 0.2 eV extrapolated to none. The denser mesh is 6×6×6 shifted, with r²SCAN's density held, so VASP warns of its stress and forces, which aren't used. The potential relaxed 16 placings of the pair, and r²SCAN 3 of those: the nearest few, and the potential's lowest. So a lower form, or a bound one further apart, can have been missed. Sites are compared without the correction for images, with a replaced atom going to the bulk. No run with a guest had spin.", "definitions": "A binding energy is the total energy of the two lone guests' cells, less that of the pair's cell and the perfect one, so it's positive where they attract. It's corrected for each cell's elastic energy with its periodic images, by point dipoles in an anisotropic continuum, from r²SCAN's stresses and stiffness in all three methods. Each guest is on the site that r²SCAN found lowest for it alone, of those listed as tried, and may shift in a pair. Only the lowest place of each sort is given, and another, such as a second kind of void, can lie within 0.03 eV. The host lacks only the atoms that the guests replace. No further vacancy, antisite or third guest takes part, and nothing precipitates, though any of those may lie far lower. Spins are collinear, with no spin–orbit coupling. A relaxation volume is that by which the free crystal would swell, and a moment is that in the atom's own sphere. A guest's neighbours are the host's atoms up to 0.35 Å beyond its nearest. A lone guest's offset of under 0.1 Å from its site may only be left from a shaken start.", "lab_check": "Pairs of two substitutional guests narrowly missed one of our marks against measurements. For five first-neighbour pairs of In in Cu and Ag, measured by perturbed angular correlation (tabulated by Baumvol et al., Phys. Rev. B 22, 5115), r²SCAN's mean error is 0.032 eV, or 29% of their mean binding, where the mark was 30%. But its mean error in their differences is 78% of the mean difference, where the mark was 70%. The sign is right in those five, and in five of six others of In in Ag (measured by Sternik and Królas). The sixth, In–Mn, attracts in the lab, while r²SCAN finds next to no binding. No other host, and no non-metal guest, was checked.", "known_errors": "The cell's size is probably the largest error. Going from 108 to 256 atoms moved r²SCAN's binding energy of the closest pair by 0.004 eV (2%) for Al–Al in Cu and 0.005 (10%) for Cu–Cu in Al, but by 0.08 (48%) for Ti–O in Al, whose greatest fell by 0.06 (60%). So one of under about 0.1 eV may be the cell's, even where the methods agree. Relaxing at the coarser settings can leave 0.02 eV, which is 20% of a weak binding of 0.1 eV. In five cases, denser meshes moved r²SCAN's by up to 0.024 eV (at most 14% of a case's largest), and the other two methods', with the shared correction, by up to 0.04 (at most 42%). In two, a higher cutoff with harder datasets moved them by up to 0.008 eV (5%). Those tests moved a lone guest's relaxation volume by up to 1.3 Å³ (20%). A harder search with the same potential, from another seed, found no lower pair in 6 of 6 cases. All these tests were in Al or Cu, but for one of the self-consistent mesh in Mo. Halving the smearing moves a binding energy by 0.005 eV on average (5% of a weak one), and by up to 0.025. No second code has repeated these values.", "host's_volume_per_atom_Å³": {"r²SCAN": 11.39, "PBEsol": 11.31, "RPBE": 12.41}, "lone_guests_in_r²SCAN": {"Ag": {"site": "in place of Cu", "neighbours_Å": "12 Cu at 2.59", "off_its_site_Å": 0.0, "Bader_charge": -0.17, "relaxation_volume_Å³": 6.6, "principal_elastic_dipoles_eV": [6.7, 6.7, 6.7]}, "Cl": {"site": "in place of Cu", "other_sites_tried_eV_above_it": {"between the sites": 2.42}, "neighbours_Å": "2 Cu at 2.59, 3 Cu at 2.60, 2 Cu at 2.62, 2 Cu at 2.63, 1 Cu at 2.64, 2 Cu at 2.65", "off_its_site_Å": 0.04, "Bader_charge": -0.61, "relaxation_volume_Å³": 8.8, "principal_elastic_dipoles_eV": [8.9, 9.0, 9.0]}}, "pairs": [{"distance_Å": 2.82, "binding_energy_eV": {"r²SCAN": 0.117, "PBEsol": 0.082, "RPBE": 0.093}, "of_which_the_corrections_eV": {"for_images": 0.026, "to_the_densest_mesh": -0.001}, "r²SCAN": {"their_sites'_distance_Å": 2.53, "shared_neighbours": 0, "change_in_relaxation_volume_Å³": 0.2, "host's_largest_move_Å": 0.15, "Ag": {"neighbours_Å": "4 Cu at 2.59, 3 Cu at 2.60, 2 Cu at 2.63, 2 Cu at 2.64", "off_its_site_Å": 0.0, "Bader_charge": -0.12}, "Cl": {"neighbours_Å": "1 Cu at 2.38, 2 Cu at 2.48, 2 Cu at 2.53, 1 Cu at 2.59, 1 Cu at 2.68", "off_its_site_Å": 0.3, "Bader_charge": -0.6}}}, {"distance_Å": 3.5, "binding_energy_eV": {"r²SCAN": 0.054, "PBEsol": 0.039, "RPBE": 0.042}, "of_which_the_corrections_eV": {"for_images": 0.022, "to_the_densest_mesh": -0.002}, "r²SCAN": {"their_sites'_distance_Å": 3.57, "shared_neighbours": 4, "change_in_relaxation_volume_Å³": 0.0, "host's_largest_move_Å": 0.14, "Ag": {"neighbours_Å": "4 Cu at 2.59, 4 Cu at 2.60, 4 Cu at 2.61", "off_its_site_Å": 0.0, "Bader_charge": -0.19}, "Cl": {"neighbours_Å": "4 Cu at 2.58, 4 Cu at 2.63, 4 Cu at 2.66", "off_its_site_Å": 0.08, "Bader_charge": -0.61}}}, {"distance_Å": 4.34, "binding_energy_eV": {"r²SCAN": 0.002, "PBEsol": 0.008, "RPBE": 0.009}, "of_which_the_corrections_eV": {"for_images": 0.024, "to_the_densest_mesh": -0.001}, "r²SCAN": {"their_sites'_distance_Å": 4.37, "shared_neighbours": 2, "change_in_relaxation_volume_Å³": -0.1, "host's_largest_move_Å": 0.11, "Ag": {"neighbours_Å": "2 Cu at 2.57, 8 Cu at 2.59, 2 Cu at 2.60", "off_its_site_Å": 0.0, "Bader_charge": -0.17}, "Cl": {"neighbours_Å": "2 Cu at 2.56, 1 Cu at 2.58, 2 Cu at 2.61, 4 Cu at 2.63, 2 Cu at 2.65, 1 Cu at 2.66", "off_its_site_Å": 0.05, "Bader_charge": -0.61}}}], "greatest_binding_energy_of_these_eV": {"r²SCAN": 0.117, "PBEsol": 0.082, "RPBE": 0.093}, "the_methods'_agreement": {"the_closest_form": "attracts in r²SCAN, PBEsol and RPBE", "each_method's_lowest_form": "attracts in r²SCAN, PBEsol and RPBE", "methods_that_prefer_another_form_than_r²SCAN's_by_over_0.02_eV": "none"}, "pairing_constant": {"about": "The number of pairs over the product of the lone guests' numbers, all three counted per host atom, in a dilute solution at equilibrium. It's summed over the listed forms that bind, each by its number of orientations, and has no vibrational or magnetic entropy, so it's good only to an order of magnitude at best. It's less sure where a lone guest rattles on its site, as F does in Cu, whose 24 orientations could as well count as one. The guests may not move fast enough to reach it.", "log10_at_100_°C": {"r²SCAN": 2.7, "PBEsol": 2.3, "RPBE": 2.4}, "log10_at_400_°C": {"r²SCAN": 2.1, "PBEsol": 1.9, "RPBE": 2.0}}, "atoms_near_r²SCAN's_lowest_pair_Å": "Ag 0.00 0.00 0.00; Cl 1.95 -2.03 0.00; Cu 3.68 -3.67 0.00; Cu 1.77 -3.64 1.87; Cu 1.77 -3.64 -1.87; Cu 3.64 -1.77 1.87; Cu 3.64 -1.77 -1.87; Cu -0.09 -3.62 0.00; Cu -1.83 0.01 1.83; Cu -0.01 1.83 1.83; Cu -1.83 0.01 -1.83; Cu -0.01 1.83 -1.83; Cu 1.82 1.85 0.00; Cu -1.84 1.84 0.00; Cu -1.85 -1.82 0.00; Cu 1.82 0.08 1.90; Cu 1.82 0.08 -1.90; Cu -0.08 -1.82 1.90; Cu -0.08 -1.82 -1.90; Cu 3.61 0.07 0.00; Cu 1.78 -5.39 0.00", "run_times": ["a reference's energy against its size, by r²SCAN in VASP (1 atoms): 138 s on 32 vCPUs (AMD EPYC).", "a reference's energy against its size, by PBEsol in VASP (1 atoms): 50 s on 32 vCPUs (AMD EPYC).", "a reference's energy against its size, by RPBE in VASP (1 atoms): 55 s on 32 vCPUs (AMD EPYC).", "a relaxation by r²SCAN at the quick settings, in VASP, 10 runs (108 to 109 atoms): 539 to 4,954 s each on 32 vCPUs (AMD EPYC, Intel Xeon).", "the strained host, for its stiffness, by r²SCAN in VASP, 6 runs (1 atoms): 391 to 592 s each on 32 vCPUs (AMD EPYC).", "tests of the perfect cell for a distortion and a moment, by r²SCAN in VASP (108 atoms): 4,659 s on 32 vCPUs (AMD EPYC).", "a single point by r²SCAN at the final settings, and on a denser mesh with its density held, in VASP, 8 runs (108 to 109 atoms): 1,331 to 14,379 s each on 32 vCPUs (AMD EPYC, Intel Xeon).", "a search with the learned potential PET-MAD, 5 runs: 39 to 217 s each on 8 vCPUs (AMD EPYC, Intel Xeon).", "a single point by PBEsol at the final settings, in VASP, 6 runs (108 atoms): 366 to 1,825 s each on 32 vCPUs (AMD EPYC, Intel Xeon).", "a single point by RPBE at the final settings, in VASP, 6 runs (108 atoms): 449 to 2,351 s each on 32 vCPUs (AMD EPYC, Intel Xeon)."]}